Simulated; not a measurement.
{"formula": "LaPdAu11", "space_group": "C2/m", "property": "orbital make-up of the electronic states", "method": {"name": "r²SCAN, with Löwdin's projections of the states", "program": "our DFT code", "known_error": "In our tests on 61 crystals, our DFT code and VASP agreed within 0.05 eV on a centre and 1 point on a share nine times in ten, but another choice of orbitals often changes a share by 10 to 60% of itself, and typically moves a centre by 0.1 eV, or by 0.3 for an early metal's d and 0.7 for a metal's p."}, "notes": ["Our DFT code projects the states on free atoms' orbitals, made orthogonal by Löwdin's method, and our own script averages over energy, so counts and shares are approximate.", "A shell's centre is the mean energy of the middle 80% of its filled states, over all its element's atoms, and its marks are the means around their 10% and 90% points. Its count includes its share of the bonds, so a formally empty shell has one too.", "Energies are from the Fermi level, and states are counted down to −12 eV, or −17 for La 5d. A shell may have gaps between its marks, so its centre is a mean and needn't be a level. Weight in a distant band can pull a mark far out, and the centre too.", "Densities of states are of both spins, and are converged to about 5%, except beside narrow peaks and in dips. Those at the Fermi level are averaged over about 0.1 eV, so beside a steep edge they take in its tail.", "The d shell of La is wide enough to take in part of the neighbours' states, so its weight in the filled states and at the Fermi level can be too high.", "The f shell of La is empty in the free atom, so its count is mixed in from other states, and its weight in the filled states and at the Fermi level depends much on the projection.", "These states are calculated without spin–orbit coupling, which would split Au 5d."], "caution": "Some of these results are doubtful; see the notes after them.", "structure": {"cell": {"a": 5.605, "b": 13.551, "c": 7.065, "beta": 112.16}, "sites": [["La", "2a", 0, 0, 0], ["Pd", "2c", 0, 0, 0.5], ["Au", "2d", 0, 0.5, 0.5], ["Au", "4e", 0.25, 0.25, 0], ["Au", "8j", 0.1092, 0.3931, 0.2159], ["Au", "8j", 0.1607, 0.1704, 0.3516]], "relaxed_in": "r²SCAN", "starting_structure": "a calculated one from the Alexandria database"}, "values": {"filled_shells": {"La 5d": {"electrons_per_atom": 1.9, "centre_eV": -3.58, "lower_mark_eV": -6.5, "upper_mark_eV": -0.5}, "La 4f": {"electrons_per_atom": 0.2, "centre_eV": -2.6, "lower_mark_eV": -5.5, "upper_mark_eV": -0.3}, "Pd 4d": {"electrons_per_atom": 9.4, "centre_eV": -2.64, "lower_mark_eV": -5.4, "upper_mark_eV": -1.2}, "Au 5d": {"electrons_per_atom": 9.7, "centre_eV": -4.32, "lower_mark_eV": -6.2, "upper_mark_eV": -2.4}}, "states_at_the_fermi_level_per_eV_per_atom": 0.27, "mean_states_per_eV_per_atom_in_ranges_from_the_fermi_level": {"−1.5 to 0 eV": 0.38, "−0.3 to 0 eV": 0.28, "0 to 0.3 eV": 0.28, "0 to 1.5 eV": 0.46}, "shares_at_the_fermi_level_percent": {"Au 5d": 23, "La 5d": 14, "Pd 4d": 8, "La 4f": 2, "the rest": 53}, "states_at_the_fermi_level_per_eV_per_atom_of_its_element": {"La 5d": 0.51, "La 4f": 0.072, "Pd 4d": 0.27, "Au 5d": 0.075}}, "ground_state": {"method": "r²SCAN", "program": "our DFT code", "energy_above_hull_meV_per_atom": 13, "magnetic_order": "none"}, "notes_on_the_results": {"notes": ["Within 1.5 eV of the Fermi level the density of states, per eV and atom and averaged over about 0.1 eV, is highest (2.09) at the upper end of that range. Within 1.5 eV of the Fermi level it is lowest (0.26) at −0.05 eV.", "The rest of the states lies in shells that aren't named, such as most elements' outer s, or in no orbital, as between the atoms. At the Fermi level it is so large that the named shells are a poor description. Most metals' empty p shells aren't projected on, so their neighbours' counts and shares take in part of that weight."]}, "run_times": {"this_property": ["Our DFT code, r²SCAN single point with density of states (13 atoms, 384 k-points, 1,960-point k-mesh for the density of states): 66 s on 16 vCPUs (AMD EPYC)."]}}